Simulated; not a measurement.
{"material": "amorphous Ga₀.₆Sr₀.₄O₁.₃ on GaN", "family": "amorphous insulators on GaN and silicon carbide", "design": {"channel": "GaN", "host": "Ga", "guest": "Sr", "share": 0.4, "nitrogen": 0}, "what": "one cell of amorphous Ga₀.₆Sr₀.₄O₁.₃", "formula": "Ga30Sr20O65", "method": "Quenched from the melt with the learned potential PET-MAD, which also gave the vibrations, and relaxed with its cell in r²SCAN (our DFT code). The gap with vibrations is from one snapshot, so its difference from the gap at rest is noisy. A gap is at Γ. It passes over one filled level for every 20 anions, and up to as many empty ones that are spread over fewer than ten atoms. The optical permittivity is from r²SCAN in VASP.", "check_against_measurements": {"summary": "Barriers for holes were compared with 18 photoemission values from three groups, mostly of simple oxides on GaN. A change of insulator within one group's values was 0.63 eV off, against 1.03 eV for predicting no change, but among the metal oxides alone it was hardly better than predicting no change. Barriers for electrons failed the same check (1.6 eV off, no better than no change), and oxynitrides, the interface's own dipole and the other properties are unchecked.", "properties": {"barrier for holes": {"bar": "missed, with an error in a change of 0.63 eV, where 0.5 was allowed and predicting no change gives 1.03", "least_change_taken_as_resolved": "0.65 eV"}}, "failed": {"barrier for electrons": "an error in a change of 1.63 eV, against a bar of 0.50 and 1.60 for predicting no change"}}, "known_limit": "Against 12 measured cases on GaN and SiC, ten of this method's conduction edges were within about 0.8 eV, as often high as low. MgO's was about 3 eV too low, and that of an oxide of Al and Ti 1.5 eV too high. So a change in the barrier for electrons between insulators was no better than predicting none.", "caveats": ["By our own rule, a cell is partly crystallised if its cations' strongest Bragg peak is over half a perfect crystal's. Glassy ones have 0.15 to 0.4 of it, and some lie between.", "The hybrid's gaps of these glasses can miss those of real films by about 2 eV either way. Silica's is 9.9 eV against a measured 8.9 (Afanas'ev and Stesmans, 2000), and MgO's barriers on GaN are 2.3 eV for holes and 0.1 for electrons, against a measured 1.2 and 2.8 (Supardan and colleagues, 2019)."], "quench_ps": 14.1, "partly_crystallised": false, "density_g_cm3": 4.65, "optical_permittivity_zz": 3.163, "gap_ev": {"r2scan": 3.077, "hse06": 4.154, "dielectric_dependent_pbe0": 5.521, "dielectric_dependent_pbe0_with_vibrations": 5.262}, "cations": {"Ga": {"anions_around": 4.1, "median_bond_angstrom": 1.852}, "Sr": {"anions_around": 6.35, "median_bond_angstrom": 2.596}}, "largest_force_left_ev_angstrom": 0.049, "structure_from_learned_potential": {"lattice_angstrom": [[12.045, 0.0, 0.0], [0.0, 12.045, 0.0], [0.0, 0.0, 12.045]], "sites_fractional": [["O", 0.0954, 0.886, 0.5934], ["O", 0.035, 0.7765, 0.9895], ["O", 0.1319, 0.1709, 0.8604], ["O", 0.0732, 0.1875, 0.2721], ["Ga", 0.01, 0.4709, 0.3441], ["O", 0.6849, 0.7493, 0.6269], ["O", 0.3992, 0.3341, 0.8472], ["Ga", 0.4175, 0.9332, 0.7645], ["Sr", 0.8267, 0.9692, 0.2472], ["Ga", 0.3121, 0.6894, 0.7128], ["O", 0.0505, 0.4979, 0.4886], ["Ga", 0.9367, 0.2447, 0.2374], ["Ga", 0.0214, 0.925, 0.9865], ["Sr", 0.5595, 0.5849, 0.6285], ["Ga", 0.0085, 0.1074, 0.792], ["O", 0.7806, 0.2555, 0.6129], ["Ga", 0.7455, 0.4909, 0.8909], ["Sr", 0.8446, 0.7114, 0.0255], ["Ga", 0.7931, 0.7145, 0.7303], ["Ga", 0.4956, 0.5069, 0.0351], ["O", 0.708, 0.5932, 0.7852], ["O", 0.408, 0.8979, 0.9167], ["O", 0.8554, 0.5124, 0.989], ["O", 0.8033, 0.1724, 0.2231], ["Ga", 0.6178, 0.0676, 0.8475], ["Ga", 0.2478, 0.0767, 0.8671], ["O", 0.6527, 0.6979, 0.058], ["O", 0.7616, 0.0667, 0.795], ["O", 0.4182, 0.7994, 0.6928], ["O", 0.3027, 0.0302, 0.7338], ["O", 0.5153, 0.7805, 0.2741], ["Ga", 0.2747, 0.8361, 0.9652], ["O", 0.5527, 0.3573, 0.6982], ["Sr", 0.2789, 0.5037, 0.4957], ["Sr", 0.0789, 0.691, 0.1709], ["O", 0.689, 0.5994, 0.2942], ["Sr", 0.7917, 0.4372, 0.1735], ["Ga", 0.2276, 0.8897, 0.2188], ["O", 0.5014, 0.5631, 0.1736], ["O", 0.4464, 0.9814, 0.4106], ["O", 0.6905, 0.9136, 0.4254], ["O", 0.7914, 0.8034, 0.8543], ["O", 0.3349, 0.1411, 0.9769], ["O", 0.8478, 0.7031, 0.4556], ["Ga", 0.8092, 0.9513, 0.8862], ["Sr", 0.0316, 0.3779, 0.9246], ["O", 0.3198, 0.0079, 0.1928], ["Sr", 0.6304, 0.18, 0.3289], ["O", 0.9598, 0.3858, 0.7124], ["O", 0.7401, 0.3463, 0.8363], ["Sr", 0.5757, 0.762, 0.8963], ["Sr", 0.16, 0.1358, 0.0984], ["Ga", 0.3585, 0.0753, 0.3259], ["Sr", 0.3528, 0.652, 0.2645], ["O", 0.8822, 0.9823, 0.028], ["Sr", 0.0595, 0.7861, 0.7699], ["O", 0.2285, 0.568, 0.0844], ["O", 0.968, 0.0069, 0.4116], ["O", 0.4341, 0.1942, 0.2643], ["O", 0.9137, 0.3543, 0.3434], ["Ga", 0.5973, 0.6819, 0.1936], ["Ga", 0.8484, 0.2873, 0.745], ["O", 0.0899, 0.9605, 0.2], ["Ga", 0.0894, 0.0497, 0.3347], ["O", 0.2669, 0.3462, 0.6293], ["O", 0.6093, 0.4444, 0.9567], ["O", 0.21, 0.3288, 0.0629], ["O", 0.2452, 0.7205, 0.8585], ["O", 0.8509, 0.9158, 0.5992], ["O", 0.9191, 0.211, 0.8571], ["O", 0.8645, 0.7798, 0.2124], ["Sr", 0.7063, 0.0571, 0.5988], ["O", 0.5825, 0.1942, 0.9232], ["Ga", 0.9844, 0.9828, 0.5635], ["Ga", 0.5633, 0.9127, 0.3342], ["Ga", 0.8257, 0.6746, 0.3097], ["Sr", 0.4884, 0.032, 0.0742], ["O", 0.9755, 0.9632, 0.8369], ["O", 0.5894, 0.3769, 0.2851], ["Ga", 0.3408, 0.294, 0.9837], ["Sr", 0.2815, 0.8862, 0.5157], ["O", 0.1778, 0.9596, 0.953], ["Ga", 0.4465, 0.345, 0.2352], ["O", 0.5323, 0.0282, 0.7269], ["Ga", 0.7661, 0.8179, 0.5175], ["O", 0.0044, 0.1162, 0.6403], ["O", 0.4257, 0.6017, 0.94], ["O", 0.3286, 0.4251, 0.2825], ["Ga", 0.6461, 0.3215, 0.5801], ["Sr", 0.0709, 0.2966, 0.5748], ["O", 0.3753, 0.5514, 0.6974], ["Ga", 0.2233, 0.4384, 0.1699], ["O", 0.6158, 0.0059, 0.2266], ["O", 0.1354, 0.5117, 0.2705], ["Sr", 0.0501, 0.7173, 0.4941], ["O", 0.9236, 0.5689, 0.2593], ["O", 0.4382, 0.3649, 0.0795], ["Sr", 0.7974, 0.1823, 0.0104], ["O", 0.6485, 0.9594, 0.9501], ["Ga", 0.5912, 0.5007, 0.3783], ["O", 0.208, 0.4772, 0.8559], ["O", 0.6725, 0.4562, 0.5065], ["O", 0.2084, 0.7897, 0.3347], ["Ga", 0.3093, 0.4242, 0.7543], ["Ga", 0.2741, 0.5845, 0.9416], ["Ga", 0.5748, 0.3307, 0.8494], ["O", 0.9409, 0.3039, 0.0953], ["O", 0.9281, 0.6726, 0.6795], ["O", 0.2204, 0.6899, 0.5943], ["Sr", 0.8667, 0.5078, 0.5811], ["O", 0.2679, 0.79, 0.1077], ["O", 0.2263, 0.059, 0.4065], ["O", 0.5736, 0.2031, 0.5195], ["O", 0.4674, 0.564, 0.4374], ["Sr", 0.4157, 0.1989, 0.6461]]}, "structure_after_r2scan": {"lattice_angstrom": [[12.196, -0.112, -0.143], [-0.112, 12.176, -0.07], [-0.143, -0.07, 11.746]], "sites_fractional": [["O", 0.0916, 0.8879, 0.5947], ["O", 0.0298, 0.7775, 0.992], ["O", 0.1375, 0.1635, 0.8571], ["O", 0.0614, 0.17, 0.2444], ["Ga", 0.0147, 0.4671, 0.3513], ["O", 0.6843, 0.7469, 0.6249], ["O", 0.399, 0.3351, 0.8395], ["Ga", 0.4239, 0.9333, 0.7623], ["Sr", 0.814, 0.9648, 0.2479], ["Ga", 0.3158, 0.6912, 0.7059], ["O", 0.0575, 0.5123, 0.4955], ["Ga", 0.9339, 0.2473, 0.245], ["Ga", 0.0232, 0.9246, 0.0121], ["Sr", 0.5576, 0.5825, 0.6318], ["Ga", 0.0071, 0.1076, 0.7957], ["O", 0.777, 0.2513, 0.6177], ["Ga", 0.7471, 0.4959, 0.8928], ["Sr", 0.8405, 0.7211, 0.0251], ["Ga", 0.7889, 0.7163, 0.7354], ["Ga", 0.4958, 0.5061, 0.0347], ["O", 0.7025, 0.5983, 0.7921], ["O", 0.4118, 0.8997, 0.9173], ["O", 0.8592, 0.5255, 0.9907], ["O", 0.8021, 0.1717, 0.2329], ["Ga", 0.6217, 0.0696, 0.8516], ["Ga", 0.2485, 0.0679, 0.8565], ["O", 0.6533, 0.695, 0.0631], ["O", 0.7643, 0.0715, 0.8027], ["O", 0.4284, 0.7959, 0.6985], ["O", 0.307, 0.0215, 0.7219], ["O", 0.5129, 0.7809, 0.2759], ["Ga", 0.28, 0.8355, 0.9595], ["O", 0.5592, 0.3612, 0.7017], ["Sr", 0.2769, 0.5022, 0.4911], ["Sr", 0.0765, 0.6794, 0.1659], ["O", 0.6877, 0.6014, 0.2994], ["Sr", 0.7776, 0.4453, 0.1611], ["Ga", 0.2271, 0.8843, 0.2079], ["O", 0.4971, 0.5646, 0.1766], ["O", 0.4414, 0.9822, 0.4117], ["O", 0.6874, 0.9107, 0.4263], ["O", 0.7792, 0.8125, 0.8556], ["O", 0.3395, 0.142, 0.9646], ["O", 0.8526, 0.7061, 0.4633], ["Ga", 0.814, 0.9554, 0.8913], ["Sr", 0.0282, 0.3883, 0.9297], ["O", 0.3205, 0.0006, 0.1832], ["Sr", 0.6279, 0.184, 0.3271], ["O", 0.9581, 0.3879, 0.7146], ["O", 0.7468, 0.3497, 0.8444], ["Sr", 0.5746, 0.7668, 0.899], ["Sr", 0.1755, 0.1319, 0.0895], ["Ga", 0.3574, 0.072, 0.3197], ["Sr", 0.3521, 0.6542, 0.2665], ["O", 0.8794, 0.9776, 0.041], ["Sr", 0.0585, 0.7956, 0.7787], ["O", 0.2287, 0.5645, 0.0822], ["O", 0.9707, 0.9957, 0.4019], ["O", 0.4282, 0.1927, 0.2572], ["O", 0.9539, 0.3321, 0.377], ["Ga", 0.5946, 0.6818, 0.199], ["Ga", 0.8505, 0.2885, 0.7496], ["O", 0.0908, 0.9524, 0.1708], ["Ga", 0.0834, 0.0426, 0.3183], ["O", 0.2652, 0.3435, 0.621], ["O", 0.6157, 0.4455, 0.9667], ["O", 0.2094, 0.3256, 0.0566], ["O", 0.2475, 0.7177, 0.8527], ["O", 0.8492, 0.9217, 0.5992], ["O", 0.9262, 0.2151, 0.8636], ["O", 0.8738, 0.7734, 0.2201], ["Sr", 0.7039, 0.0576, 0.5999], ["O", 0.5883, 0.1975, 0.927], ["Ga", 0.9826, 0.9824, 0.5608], ["Ga", 0.5575, 0.9141, 0.3378], ["Ga", 0.8281, 0.669, 0.3154], ["Sr", 0.4883, 0.0391, 0.0704], ["O", 0.9736, 0.9683, 0.8508], ["O", 0.5857, 0.3768, 0.2827], ["Ga", 0.3378, 0.2939, 0.9745], ["Sr", 0.2763, 0.8971, 0.5201], ["O", 0.1828, 0.9518, 0.9419], ["Ga", 0.4423, 0.3437, 0.2339], ["O", 0.5342, 0.0321, 0.7271], ["Ga", 0.7665, 0.8178, 0.5188], ["O", 0.0009, 0.1157, 0.6393], ["O", 0.4271, 0.598, 0.9364], ["O", 0.326, 0.4199, 0.2831], ["Ga", 0.6486, 0.3226, 0.5818], ["Sr", 0.0638, 0.2977, 0.5702], ["O", 0.3691, 0.5512, 0.6903], ["Ga", 0.2227, 0.4357, 0.1666], ["O", 0.6087, 0.0083, 0.2307], ["O", 0.1318, 0.5049, 0.2661], ["Sr", 0.0581, 0.7228, 0.483], ["O", 0.9152, 0.554, 0.2733], ["O", 0.4355, 0.3657, 0.0752], ["Sr", 0.8002, 0.1822, 0.0155], ["O", 0.6479, 0.9655, 0.958], ["Ga", 0.5912, 0.4998, 0.379], ["O", 0.2081, 0.4745, 0.8524], ["O", 0.6761, 0.4558, 0.5087], ["O", 0.1989, 0.7911, 0.3263], ["Ga", 0.3066, 0.424, 0.749], ["Ga", 0.2767, 0.5842, 0.9379], ["Ga", 0.5824, 0.3318, 0.8545], ["O", 0.9237, 0.3227, 0.109], ["O", 0.9241, 0.6745, 0.6986], ["O", 0.2329, 0.701, 0.5777], ["Sr", 0.8742, 0.5165, 0.5846], ["O", 0.2701, 0.7821, 0.1015], ["O", 0.2211, 0.0544, 0.3891], ["O", 0.5715, 0.2054, 0.5196], ["O", 0.4697, 0.5599, 0.4376], ["Sr", 0.4169, 0.2037, 0.6483]]}, "run_times": ["r²SCAN and HSE06 on the channel's crystal in our DFT code (4 atoms): 11 s on 16 vCPUs (Intel Xeon).", "melt, quench and vibrations of the glass with PET-MAD, 6 runs (115 atoms): 1,985 to 2,246 s each on 4 vCPUs (AMD EPYC).", "r²SCAN relaxation of the glass in our DFT code, 6 runs (115 atoms): 296 to 980 s each on 16 vCPUs (AMD EPYC, Intel Xeon).", "levels of the glass in our DFT code, once with HSE06 and twice with dielectric-dependent PBE0, 6 runs (115 atoms): 406 to 691 s each on 16 vCPUs (AMD EPYC, Intel Xeon).", "melt and quench of the insulator on the channel with PET-MAD, 10 runs (292 atoms): 521 to 1,755 s each on 16 vCPUs (AMD EPYC, Intel Xeon).", "r²SCAN relaxation of the stack in our DFT code, 10 runs (382 atoms): 406 to 912 s each on 16 vCPUs (Intel Xeon)."]}